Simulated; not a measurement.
{"formula": "Y3Pt3Si2", "space_group": "Pnma", "property": "relaxed structure and formation energy", "method": {"name": "r²SCAN", "program": "dft", "known_error": "On alloys and other crystals with few anions or none in our tests, it missed measured formation enthalpies by 0.05 eV per atom and volumes by 1.5% on average. Its competing phases and elements may have used any of our builds. Put on one zero, their energies agreed within 0.13 meV per atom in nine of ten, but about one magnetic run in fifty ended in another state."}, "notes": ["A learned potential took the relaxation's first steps, and DFT finished it. No distortion of lower symmetry was looked for, except any that an order of spins or orbitals brings, so the crystal may be unstable against one.", "The values with spin–orbit coupling rest on a further run, with no atom moved. All the others leave it out.", "The hull is built from a list of measured and predicted phases of these elements, in the same method. Most of those were relaxed by a learned potential and then loosely by DFT, which in a few left the potential's cell as it was.", "In our tests the cohesive energies of 22 transition metals missed by 0.4 eV per atom on average, and a compound carries its elements' errors in proportion.", "The states at the Fermi level are averaged over about 0.1 eV.", "A label such as Y1 counts that element's sites, in the structure's order.", "The formation energy is relative to hcp Y (ferromagnetic in r²SCAN, unlike the real metal; the moments lower that metal by about 40 meV per Y atom), fcc Pt and diamond Si.", "Our list of phases has no other structure of this formula, so none was compared."], "values": {"formation_energy_eV_per_atom": -1.278, "energy_above_hull_meV_per_atom": 29, "cohesive_energy_eV_per_atom": 6.12, "band_gap_eV": 0.0, "states_at_fermi_level_per_eV_per_atom": 0.43, "unenhanced_sommerfeld_coefficient_mJ_per_K2_per_mol_of_atoms": 1.01, "density_g_per_cm3": 9.53, "volume_Å3_per_atom": 19.78, "magnetic_order": "none", "formation_energy_with_spin_orbit_eV_per_atom": -1.268, "band_gap_with_spin_orbit_eV": 0.0, "states_at_fermi_level_with_spin_orbit_per_eV_per_atom": 0.44, "dimensions_of_bonding": 3, "is_polar": false, "nearest_neighbours_Å": {"Pt–Si": 2.38, "Y–Pt": 2.9}, "neighbours": {"Y1": "5 Pt at 2.90 to 3.14 Å, 4 Si (2 at 3.06 and 2 at 3.14 Å) and 6 Y (2 at 3.51, 2 at 3.70 and 2 at 3.80 Å)", "Y2": "7 Pt at 2.98 to 3.34 Å, 3 Si (1 at 3.02, 1 at 3.04 and 1 at 3.05 Å) and 4 Y at 3.51 to 3.80 Å [1 more Si at 3.48 Å]", "Pt1": "2 Si at 2.53 Å (118° apart) and 7 Y at 2.90 to 3.09 Å", "Pt2": "3 Si (1 at 2.38, 1 at 2.44 and 1 at 2.51 Å), 6 Y at 2.98 to 3.34 Å and 3 Pt (1 at 3.03 and 2 at 3.27 Å)", "Si": "4 Pt at 2.38 to 2.53 Å and 5 Y at 3.02 to 3.14 Å [1 more Y at 3.48 Å]"}, "shortest_distances_of_other_pairs_Å": {"Si–Si": 3.91}, "lowest_mixture_of_other_formulas": [{"formula": "YPtSi", "space_group": "Pmmn", "share_of_atoms": 0.75, "formation_energy_eV_per_atom": -1.292, "structure_is_by_analogy": true}, {"formula": "YPt", "space_group": "Pnma", "share_of_atoms": 0.25, "formation_energy_eV_per_atom": -1.351, "structure_is_from": "the Materials Project"}], "energy_above_that_mixture_meV_per_atom": 29}, "structure": {"cell": {"a": 7.624, "b": 14.852, "c": 5.59}, "sites": [["Y", "4c", 0.1719, 0.25, 0.1008], ["Y", "8d", 0.0323, 0.109, 0.6347], ["Pt", "4c", 0.3169, 0.25, 0.5849], ["Pt", "8d", 0.169, 0.0388, 0.0988], ["Si", "8d", 0.1243, 0.6036, 0.8663]], "relaxed_in": "r²SCAN", "before_relaxation": {"source": "a calculated one from the Alexandria database", "space_group": "Pnma", "cell": {"a": 7.638, "b": 14.943, "c": 5.599}, "sites": [["Y", "4c", 0.1731, 0.25, 0.1039], ["Y", "8d", 0.0321, 0.1091, 0.6325], ["Pt", "4c", 0.3173, 0.25, 0.591], ["Pt", "8d", 0.1718, 0.0382, 0.0988], ["Si", "8d", 0.1218, 0.6046, 0.8675]]}}, "notes_on_the_results": {"notes": ["No lower state came from starting with parallel or opposed spins."]}, "run_times": {"relaxation_and_ground_state": ["The learned potential PET-MAD, first guess at the structure, which DFT may not use (32 atoms): 7 s on 4 vCPUs (AMD EPYC).", "r²SCAN single point (32 atoms, 18 k-points, spin-polarised): 74 s on 4 vCPUs (Intel Xeon).", "r²SCAN single point, 13 runs: from 7 s (32 atoms, 60 k-points, light settings) to 59 s (32 atoms, 140 k-points) on 16 vCPUs, summing to 8.8 min.", "r²SCAN relaxation (32 atoms, 64 k-points, 7 steps): 27 s on 16 vCPUs (AMD EPYC).", "r²SCAN single point with band energies (32 atoms, 105 k-points, bands at 110 k-points): 2.0 min on 16 vCPUs (Intel Xeon).", "r²SCAN single point with density of states (32 atoms, 32 k-points, 256-point k-mesh for the density of states): 41 s on 16 vCPUs (Intel Xeon).", "r²SCAN+SOC single point with density of states (32 atoms, 32 k-points, 256-point k-mesh for the density of states): 3.4 min on 16 vCPUs (Intel Xeon).", "Together these used 4.2 vCPU-hours."]}}